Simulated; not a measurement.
{"formula": "CoRhIr6", "space_group": "P4/mmm", "property": "band gap", "method": {"name": "HSE06, without phonons or spin–orbit coupling", "program": "dft", "known_error": "In our tests HSE06 closed several narrow gaps, of up to 0.3 eV, and an optical one of 0.75 eV. A zero can also be false where the real crystal has a lower symmetry."}, "notes": ["The remaining notes are on the crystal's structure and ground state.", "r²SCAN puts the magnetic metals Cr, Fe and Co too low in energy beside many of their compounds, so one that has been made can seem unstable, most of all where that element is among its competing phases.", "r²SCAN can give a metal moments that are too large, or that the real one lacks, and can choose the wrong order."], "structure": {"cell": {"a": 3.812, "c": 7.602}, "sites": [["Co", "1a", 0, 0, 0], ["Rh", "1b", 0, 0, 0.5], ["Ir", "1c", 0.5, 0.5, 0], ["Ir", "1d", 0.5, 0.5, 0.5], ["Ir", "4i", 0, 0.5, 0.2476]], "relaxed_in": "r²SCAN", "starting_structure": "a calculated one from the Alexandria database"}, "values": {"band_gap_eV": 0.0}, "ground_state": {"method": "r²SCAN", "program": "dft", "energy_above_hull_meV_per_atom": 27, "band_gap_eV": 0.0, "band_gap_with_spin_orbit_eV": 0.0, "magnetic_order": "antiferromagnetic"}, "run_times": {"this_property": ["HSE06 single point with band energies (16 atoms, 72 k-points, bands at 13 k-points, spin-polarised): 2.2 min on 16 vCPUs (AMD EPYC).", "HSE06 single point (16 atoms, 72 k-points, spin-polarised): 78 s on 16 vCPUs (AMD EPYC).", "Together these used 56 vCPU-minutes."]}}